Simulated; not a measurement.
{"formula": "SrIr2P2", "space_group": "P3_221", "property": "piezoelectric response", "method": {"name": "r²SCAN, from the Berry phases and stresses of strained cells, the Born charges and the vibrations at Γ, at 0 K", "program": "dft", "known_error": "In our tests of r²SCAN on three crystals like wurtzite, d₃₃ was 2 to 20% from the measured one, and a soft crystal's coefficients, or those whose electrons' and atoms' parts largely cancel, can be much further off."}, "notes": ["The coefficients are the independent ones of one domain, in Voigt's notation, with x along a and y in the plane of a and b. e is for a held strain, and d for a free crystal.", "The remaining notes are on the crystal's structure and ground state.", "The ground state's two gaps alone don't show whether spin–orbit coupling has inverted the bands.", "With spin–orbit coupling a gap in r²SCAN is usually too narrow, unless the bands are inverted, so it needn't be nearer the real one than the gap without."], "caution": "Some of these results are doubtful; see the notes after them.", "values": {"largest_longitudinal_e_C_per_m2": 0.99, "largest_longitudinal_d_pC_per_N": 13.0, "largest_shear_d_pC_per_N": 27.1, "size_of_hydrostatic_d_pC_per_N": 0.0, "largest_longitudinal_g_mV_m_per_N": 32.6, "largest_thickness_coupling_k2_percent": 1.3, "largest_shear_thickness_coupling_k2_percent": 7.2, "largest_clamped_film_e31f_C_per_m2": 1.86, "largest_harvesting_figure_GPa": 9.4, "e_C_per_m2": {"e11": 0.99, "e14": -0.6}, "d_pC_per_N": {"d11": 13.0, "d14": -11.4}, "elastic_constants_GPa": {"C11": 202, "C12": 117, "C13": 98.6, "C33": 255, "C44": 75.3, "C14": 10.0}}, "structure": {"cell": {"a": 6.729, "c": 7.11}, "sites": [["Sr", "3a", 0.3997, 0, "2/3"], ["Ir", "3a", 0.8707, 0, "2/3"], ["Ir", "3b", 0.4902, 0, "1/6"], ["P", "6c", 0.1232, 0.7839, 0.0422]], "relaxed_in": "r²SCAN", "starting_structure": "a calculated one from the Materials Project"}, "ground_state": {"method": "r²SCAN", "program": "dft", "energy_above_hull_meV_per_atom": 0, "magnetic_order": "none"}, "notes_on_the_results": {"notes": ["The longitudinal e is largest in size along a, at +0.99 C/m². Of that, +0.38 comes from the electrons with the atoms held, and +0.61 from the atoms' shifts, to which the vibration at 108 cm⁻¹ (86% Sr and 13% Ir, by kinetic energy) gives +0.45.", "A plate's most nearly longitudinal thickness vibration has a coupling k² of up to 1.3%, with the plate's normal along a. Along it, the static permittivity with the cell held is 41.3, and the stiffness against stretching is 202 GPa. A shear thickness vibration's k² is up to 7.2%, with the normal along (x, y, z) = (0.00, −0.97, 0.25). Its motion is along (x, y, z) = (1.00, 0.00, 0.00), with an e of 1.07 C/m² in size and a stiffness at zero field of 39.8 GPa. The static permittivity along that normal is 42.1.", "In a film that its substrate holds in the plane, the transverse coefficient e₃₁,f, which is the charge on its faces for a stretch in the plane, is up to 1.86 C/m² in size, with the film's normal along a. With that normal, e₃₁,f is −1.86 C/m² for a stretch along (x, y, z) = (0.00, 0.91, 0.42), against −0.18 for one across that. Of the −1.86, −0.66 comes from the electrons with the atoms held, and −1.20 from the atoms' shifts, to which the vibration at 108 cm⁻¹ (86% Sr and 13% Ir, by kinetic energy) gives −0.69. The harvesting figure e₃₁,f²/ε is up to 9.4 GPa, with the normal along a, where the film's relative permittivity is 41.8.", "In size, the largest longitudinal d is 13.0 pC/N, along a. The largest voltage coefficient g of a plate with electrodes on its faces, which is d over the free crystal's permittivity, both along its normal, is 32.6 mV m/N, along a. The largest shear coefficient of any cut is 27.1 pC/N in size, with the field along (x, y, z) = (0.00, −0.98, 0.20), and the shear in a plane that contains the field. The crystal isn't polar, so an equal pressure on all sides gives no polarisation.", "Spin–orbit coupling may invert the bands, and these values, which leave it out, could then be far off.", "The remaining notes are on the crystal's structure and ground state.", "In r²SCAN, a gap as narrow as this crystal's is often half the real one, or less."]}, "run_times": {"this_property": ["r²SCAN DFPT Γ-point phonons, permittivity and Born charges with their ground state (15 atoms, 144 k-points, further k-points of its own for the field's response): 3.0 min on 16 vCPUs (AMD EPYC).", "r²SCAN single point with Berry-phase polarisation, 5 runs (15 atoms, 7×7×7 k-mesh): 48 to 98 s each on 16 vCPUs (AMD EPYC), summing to 6.8 min.", "Together these used 2.6 vCPU-hours."]}}